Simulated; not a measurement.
{"property": "capture of carriers at a defect's level", "host": "Hf₀.₅Zr₀.₅O₂ in hafnia's polar orthorhombic form, with Hf and Zr in alternate (001) planes", "formula": "HfZrO4", "space_group": "Pc", "defect": "La on a site of Hf next to Si on a site of Hf", "symbol": "La_Hf–Si_Hf", "level": "(+1/0)", "series": ["Capture at the levels of La_Hf–Si_Hf in Hf₀.₅Zr₀.₅O₂ in hafnia's polar orthorhombic form, with Hf and Zr in alternate (001) planes", "Capture at the (+1/0) level of La_Hf in Hf₀.₅Zr₀.₅O₂ in hafnia's polar orthorhombic form, with Hf and Zr in alternate (001) planes, alone and with a neighbouring defect", "Capture at the (+1/0) level of Si_Hf in Hf₀.₅Zr₀.₅O₂ in hafnia's polar orthorhombic form, with Hf and Zr in alternate (001) planes, alone and with a neighbouring defect"], "method": "Every value is calculated by DFT, and not measured, in our plane-wave PAW DFT code. Each is under its method's name: the screened hybrid HSE06; DD-r²SCAN, which is r²SCAN with a share of 1/ε∞ = 0.205 of unscreened exact exchange; the middle-range hybrid HISS; or plain r²SCAN, whose gap is too narrow. The cell has 144 sites, on r²SCAN's lattice, with one mean-value k-point and smooth cutoffs centred on 510 eV (HSE06 and HISS) and 540 eV (DD-r²SCAN and r²SCAN). Each charge's start came from a search of many sites, shapes and spins in r²SCAN and HSE06, on an earlier build. HSE06 relaxed those starts. To find two states that a downhill path joins, one charge's structure is then given the other charge and relaxed. Each method relaxed both states at those spins, and followed each along the line through the minima, with closed shells kept unpolarised. Lower electronic states were searched for at both minima's structures, and not at the other points. The points take a looser SCF tolerance than the default, which moved a test's energy by under 0.2 meV. Where the carrier leaves its orbital on the defect, the difference of the two curves is extended as a straight line. Levels have Kumagai and Oba's correction (Phys. Rev. B 89, 195205), and count from that method's own band edges. The ions beyond the cell are added, as a second vibration that a point charge displaces, to the relaxation energies, Huang–Rhys factors, light, barriers and cross-sections. Cross-sections follow Alkauskas, Yan and Van de Walle (Phys. Rev. B 90, 075202), on each method's anharmonic curves. All take HSE06's electron–phonon coupling with the bands within 26 meV of the edge, uncorrected for the cell's charge, and a point charge's Sommerfeld factor at HSE06's harmonic mean mass. That analysis is by our own code. There is no spin–orbit coupling, dispersion term, vibrational entropy or narrowing of the gap by vibrations.", "lab_check": {"result": "This kind missed most of the marks that were set before it was compared with measurements. Only its levels passed. The figures are HSE06's, mostly for Si, Ge and GaN, and no gate oxide or silicon nitride was checked.", "levels": "Passed in HSE06 and DD-r²SCAN, and missed in the other two. 55 of 57 were found, and missed by 0.13 eV on average (10% of the gap), and by up to 0.67. DD-r²SCAN's missed by 0.13, HISS's by 0.18 and r²SCAN's by 0.28. Differences within a host missed by 0.14 eV, which is 90% of their mean size, though those over 0.2 eV had the right sign in 93% of pairs. The only three in oxides (Ga₂O₃ and ZnO) were all about 0.4 eV too shallow (34 to 71% of their depth). HSE06's gaps of GaN and AlN are 8% too narrow, and the other hybrids' 5 to 16% too wide. Oxides' gaps may be further off.", "relaxation_energies": "Missed. 20 were too large by 0.17 eV on average (53% of the measured mean), as an offset and not a factor, and the other hybrids' were larger still. In GaN about 0.07 eV of that comes from how the measured ones are defined. Changes within a host were good to 28%, and those over 0.1 eV had the right sign in 96% of pairs. Ten phonon energies were 37% too low, largely as they leave out the ions beyond the cell.", "light": "Missed. All 16 energies were too low, by 0.45 eV on average (17%; DD-r²SCAN's missed by 12% and HISS's by 11%) and by up to 1.3 in ZnO, though changes over 0.2 eV within a host all had the right sign. Ten widths in GaN were within 11% on average, but their order was unreliable.", "cross_sections": "Missed badly. 30 of 44 got a value. The 16 that release under three times their relaxation energy were off by a median factor of 10, and by up to 10⁵. The other 14 were off by a median factor of about 6,000, and by up to 10¹⁰ or more, nearly all too low, as were all 7 at attractive centres.", "barriers": "Missed. The cross-sections' own had a value for only 11, which missed by 0.02 eV on average, or as much as their size. Of the 16 classical barriers on the curves, 8 were under 0.1 eV, and the rest were 0.12 to 2.3 eV. So a high barrier or a small cross-section here doesn't show that the real capture is slow."}, "known_error": "A random sample, of 69 levels of 25 defects, was repeated in HSE06 in a cell about twice as large, at one k-point. In gaps over 2 eV the levels moved by 0.3% of the gap on average, the relaxation energies by 1.5% of their mean and the barriers by 5% of theirs. In narrower gaps those were 1.3%, 7% and 27%, the last mostly in a few cases. Cross-sections typically moved under twofold, but at worst by over 10⁵ (in Ge). By the later, fuller set of those repeats, about one in nine distances between the minima, and one in seven Huang–Rhys factors, moved by 10% or more. Searching 26 crossings in all coordinates changed their barriers by about 20% of their mean, and lowered 5 by over 0.1 eV. In a small cell, VASP's HSE06 repeated 172 sums of the two relaxation energies to 0.3% of their mean in the wider gaps, and to 0.5% in the narrower. In one more it ended in another electronic state, and was 55% higher. A barrier that rests on an extended curve is rough. Searching 61 defects again, with three times the random moves, found a lower state at 7 of their 183 stable charges (4%).", "definitions": "Q is the mass-weighted distance along the straight line from the higher charge's minimum (x = 0) to the lower's (x = 1). A charge's relaxation energy is its energy at the other's structure above its own minimum. Its phonon energy is from the cell's curvature along Q about that minimum, and its Huang–Rhys factor counts the phonons in its relaxation. A barrier on the curves is the least classical energy at which the two states meet, with the carrier at its band's edge. Tunnelling or a crossing off the line can make a real activation energy far lower, and a repulsive centre's field adds to it. Marcus's is (released − λ)²/4λ, for the mean relaxation energy λ, where the two are within twofold. A capture is inverted if it releases more than the final charge's relaxation energy. Light's energies are vertical ones, between the level and that band's edge. They're given where they lie in the gap and both charges keep the carrier on the defect, and don't show that it glows. A width is at half height, for a Gaussian. It takes one vibration along the line for all those in the cell, and so is narrower than they would give wherever soft and stiff ones both take part. A cross-section is for direct capture by many phonons alone, into one final structure, and is the coefficient over √(3kT/m), with the density-of-states mass. It leaves out capture through excited or hydrogen-like states, other vibrations, Auger capture and light, so a real one can be far larger. The carrier is taken to be in its band, though many oxides trap holes by themselves. A host's atom between the sites, with an empty site beside it, has sometimes just swung aside by about 1 Å, with its bonds whole. A small v is a vacancy.", "notes_with_values_in_HSE06_unless_they_name_another_method": ["In this host HSE06 traps a hole with no defect, about 0.35 eV from its band's edge. So a defect binds one only by as much as its level is deeper than that.", "Some of these results are doubtful; see the notes after them."], "band_gap_eV": {"HSE06": 5.62, "DD-r²SCAN": 6.33, "HISS": 6.49, "r²SCAN": 4.47}, "level_above_valence_band_eV": {"HSE06": 0.62, "DD-r²SCAN": 0.94, "HISS": 0.99, "r²SCAN": -0.02}, "distance_between_the_minima_u½Å": {"HSE06": 5.17, "DD-r²SCAN": 5.08, "HISS": 5.22, "r²SCAN": 4.63}, "longest_move_of_an_atom_Å": {"HSE06": 0.76, "DD-r²SCAN": 0.74, "HISS": 0.78, "r²SCAN": 0.67}, "part_of_each_relaxation_energy_from_ions_beyond_the_cell_eV": 0.29, "states": [{"charge": 1, "net_spin_μB": 2, "structure_in_HSE06": "One La lies on a 7-fold site of Hf, with 9 O at 2.33 to 2.92 Å. One Si lies 0.57 Å from a 7-fold site of Hf, with 4 O at 1.65 to 1.68 Å. Those two atoms are 3.38 Å apart.", "relaxation_is_a_rough_one_from_an_extended_curve_in": "HSE06, DD-r²SCAN, HISS and r²SCAN", "relaxation_energy_eV": {"HSE06": 1.22, "DD-r²SCAN": 1.27, "HISS": 1.34, "r²SCAN": 1.02}, "phonon_energy_meV": {"HSE06": 25, "DD-r²SCAN": 25, "HISS": 26, "r²SCAN": 21}, "Huang_Rhys_factor": {"HSE06": 41.0, "DD-r²SCAN": 43.0, "HISS": 43.0, "r²SCAN": 39.0}}, {"charge": 0, "net_spin_μB": 1, "structure_in_HSE06": "One La lies on a 7-fold site of Hf, with 8 O at 2.32 to 2.91 Å. One Si lies 0.55 Å from a 7-fold site of Hf, with 4 O at 1.65 to 1.69 Å. Those two atoms are 3.37 Å apart.", "relaxation_energy_eV": {"HSE06": 1.86, "DD-r²SCAN": 1.88, "HISS": 2.07, "r²SCAN": 1.35}, "phonon_energy_meV": {"HSE06": 30, "DD-r²SCAN": 30, "HISS": 32, "r²SCAN": 28}, "Huang_Rhys_factor": {"HSE06": 56.0, "DD-r²SCAN": 56.0, "HISS": 59.0, "r²SCAN": 41.0}}], "electron_capture": {"reaction": "La_Hf–Si_Hf(+1) + e⁻ → La_Hf–Si_Hf(0)", "centre": "attractive", "energy_released_eV": {"HSE06": 5.0, "DD-r²SCAN": 5.39, "HISS": 5.51, "r²SCAN": 4.49}, "barrier_rests_on_an_extended_curve_in": "HSE06, DD-r²SCAN, HISS and r²SCAN", "barrier_on_the_curves_eV": {"DD-r²SCAN": "over 2.5", "r²SCAN": "over 2.5"}, "Marcus's_barrier_eV": {"HSE06": 1.95, "DD-r²SCAN": 2.3, "HISS": 2.12, "r²SCAN": 2.3}, "emitted_light_eV": {"HSE06": 3.14, "DD-r²SCAN": 3.51, "HISS": 3.43, "r²SCAN": 3.14}, "its_width_at_0_K_eV": {"HSE06": 0.55, "DD-r²SCAN": 0.56, "HISS": 0.58, "r²SCAN": 0.44}, "doubts_on_the_cross_section": "An attractive centre often captures much faster through its hydrogen-like states.", "direct_multiphonon_cross_section_at_300_K_cm²": {"HSE06": "under 1e-24", "DD-r²SCAN": "under 1e-24", "HISS": "under 1e-24", "r²SCAN": "under 1e-24"}, "in_HSE06": {"coupling_eV_per_u½Å": 0.018, "coupling_taken_at": "La_Hf–Si_Hf(+1)", "Sommerfeld_factor_at_300_K": 9.2}}, "hole_capture": {"reaction": "La_Hf–Si_Hf(0) + h⁺ → La_Hf–Si_Hf(+1)", "centre": "neutral", "energy_released_eV": {"HSE06": 0.62, "DD-r²SCAN": 0.94, "HISS": 0.99, "r²SCAN": -0.02}, "barrier_rests_on_an_extended_curve_in": "HSE06, DD-r²SCAN, HISS and r²SCAN", "barrier_on_the_curves_eV": {"DD-r²SCAN": 0.04, "HISS": 0.05}, "Marcus's_barrier_eV": {"HSE06": 0.14, "DD-r²SCAN": 0.06, "HISS": 0.08, "r²SCAN": 0.31}, "absorbed_light_that_frees_the_carrier_eV": {"HSE06": 2.48, "DD-r²SCAN": 2.82, "HISS": 3.06, "r²SCAN": 1.32}, "doubts_on_the_cross_section": "A value over 1.7e-14 cm² passes what s-wave scattering allows at 300 K, so it only shows that the capture is very fast.", "direct_multiphonon_cross_section_at_300_K_cm²": {"HSE06": 9.8e-16, "DD-r²SCAN": 2.7e-14, "HISS": 2.2e-14, "r²SCAN": 2.8e-19}, "its_range_among_the_hybrids_in_decades": 1.4, "in_HSE06": {"coupling_eV_per_u½Å": 0.03, "coupling_taken_at": "La_Hf–Si_Hf(+1)", "Sommerfeld_factor_at_300_K": 1.0, "coefficient_at_300_K_cm³_per_s": 7.3e-09, "cross_section_cm²": {"150 K": 1.5e-16, "450 K": 2.3e-15}, "its_activation_energy_near_300_K_eV": 0.06}}, "agreement_between_methods": {"the_level_lies": {"in the gap's lower half": "HSE06, DD-r²SCAN and HISS", "outside the gap": "r²SCAN"}, "the_lower_barrier_on_the_curves_is": {"the hole's": "HSE06, DD-r²SCAN, HISS and r²SCAN"}, "the_electron's_capture_is": {"inverted": "HSE06, DD-r²SCAN, HISS and r²SCAN"}, "the_hole's_capture_is": {"not inverted": "HSE06, DD-r²SCAN, HISS and r²SCAN"}, "range_of_λ_among_the_hybrids_as_percent_of_its_mean": 10}, "atoms_in_HSE06": {"orbital_that_takes_the_carrier": "By Löwdin's projections at x = 0.43 and one k-point, which can make like atoms differ, it has 42% on O7 (mostly p) and 33% on O11 (mostly p), and 4% on the half of the atoms that is furthest from the defect.", "bonds_and_near_distances_that_change_most_Å_from_+1_to_0": ["Hf2–O11 3.121 → 2.231", "O11–La1 2.605 → 3.341", "O7–O11 2.18 → 2.75", "O4–O11 3.00 → 3.45", "Hf2–O16 2.113 → 2.244", "Zr1–O13 2.142 → 2.258", "Hf2–O14 2.077 → 2.175", "O7–Hf1 2.074 → 1.998"], "columns": "atom | place at x = 0, in Å from the defect's middle | move to x = 1, in Å | moments at x = 0 and 1, in μB | Bader charges likewise", "about_those_places": "The cell is periodic, and some of these atoms lie nearer to each other, or to the defect's middle, by their images in the next cell than by these places."}, "curves_in_HSE06": {"columns": "x | Q in u½Å | the cell's energy in eV above its own minimum, of La_Hf–Si_Hf(+1) | of La_Hf–Si_Hf(0). Brackets mark a point that the curve leaves out, as one charge's electrons are changing their state there or before it, and a dash one that wasn't obtained.", "points": ["-0.89 | -4.62 | 2.638 | –", "-0.69 | -3.59 | 1.436 | –", "-0.49 | -2.53 | 0.639 | –", "-0.29 | -1.49 | 0.195 | (1.848)", "0.00 | 0.00 | 0.000 | 1.573", "0.14 | 0.74 | 0.036 | 1.167", "0.29 | 1.48 | 0.131 | 0.834", "0.43 | 2.22 | 0.263 | 0.562", "0.57 | 2.96 | 0.410 | 0.342", "0.71 | 3.70 | 0.550 | 0.168", "0.86 | 4.43 | (0.653) | 0.048", "1.00 | 5.17 | (0.682) | 0.000", "1.25 | 6.49 | (0.909) | 0.240", "1.38 | 7.16 | (1.314) | 0.655", "1.52 | 7.86 | (2.111) | 1.466", "1.64 | 8.49 | (3.305) | 2.674"]}, "host_crystal": {"primitive_cell_Å": ["0.0000 5.0511 0.0000", "-0.0077 0.0000 5.0781", "5.2654 0.0000 -0.0080"], "supercell_matrix": [[-2, 1, -1], [1, -2, -1], [-1, -2, 1]], "nearest_image_Å": 12.5, "means_over_directions_in_r²SCAN": {"optical_permittivity": 4.88, "static_permittivity": 23.6, "mean_longitudinal_optical_phonon_meV": 83}, "masses_of_one_band_and_valley_in_HSE06": {"electron": {"density_of_states": 1.8, "harmonic_mean": 1.8}, "hole": {"density_of_states": 2.5, "harmonic_mean": 1.7}}}, "notes_on_the_results": {"notes_with_values_in_HSE06_unless_they_name_another_method": ["The search for starts, in HSE06 or r²SCAN, met a state well under its own lowest La_Hf–Si_Hf(+1), at this charge or another, in which the host had rearranged further or another defect had formed. That state wasn't taken as a start.", "The search for starts, in HSE06 or r²SCAN, met a state well under its own lowest La_Hf–Si_Hf(0), at this charge or another, in which the host had rearranged further or another defect had formed. That state wasn't taken as a start.", "In HSE06, DD-r²SCAN, HISS and r²SCAN an atom moves by over 0.6 Å, so one straight vibration describes the change only roughly.", "In r²SCAN the level lies outside the gap, so one of the two charges would give up its carrier to a band.", "With no defect, this host traps two holes in HSE06 as an O–O bond, and this level is little deeper than that, if at all. "]}, "run_times": ["HSE06 relaxation and search for lower electronic states in our DFT code, 3 runs (144 atoms): 37 to 44 s each on one H100.", "HSE06 in our DFT code: both charges' relaxations, the points of both curves, and the searches for lower electronic states (144 atoms): 364 s on one H100.", "HSE06 relaxation of the perfect supercell, and band edges in the primitive cell, in our DFT code (144 atoms): 24 s on one H200.", "HSE06 electron–phonon couplings with the band edges in our DFT code (144 atoms): 105 s on one H100.", "DD-r²SCAN in our DFT code: both charges' relaxations, the points of both curves, and the searches for lower electronic states (144 atoms): 445 s on one H100.", "DD-r²SCAN relaxation of the perfect supercell, and band edges in the primitive cell, in our DFT code (144 atoms): 24 s on one H200.", "HISS in our DFT code: both charges' relaxations, the points of both curves, and the searches for lower electronic states (144 atoms): 418 s on one H100.", "HISS relaxation of the perfect supercell, and band edges in the primitive cell, in our DFT code (144 atoms): 34 s on one H200.", "r²SCAN in our DFT code: both charges' relaxations, the points of both curves, and the searches for lower electronic states (144 atoms): 1,240 s on 32 vCPUs (Intel Xeon 6975P-C).", "r²SCAN relaxation of the perfect supercell, and band edges in the primitive cell, in our DFT code (144 atoms): 17 s on 32 vCPUs (AMD EPYC)."]}